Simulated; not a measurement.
{"formula": "BaVO2(AsO4)", "space_group": "P2_1/c", "property": "electric field gradients and quadrupole couplings", "method": {"name": "r²SCAN", "program": "dft", "known_error": "In our tests on 74 crystals, 83 quadrupole couplings of various elements lay typically 10% from the measured ones, and within 25% four times in five, though small ones can be far off."}, "notes": ["The gradients are for atoms at rest. Vzz is the tensor's principal value of largest size. A coupling is the size of eQVzz/h, for the isotope's tabulated quadrupole moment Q (Stone, IAEA, INDC(NDS)-0833, 2021). A site's number counts its element's sites in the structure's order.", "The remaining notes are on the crystal's structure and ground state.", "In our tests on thirteen oxides of pentavalent V, the gap in r²SCAN was from 13% narrower than the measured one to 30% wider, and more often wider."], "caution": "Some of these results are doubtful; see the notes after them.", "values": {"sites": {"Ba": {"Vzz_1e21_V_per_m2": -6.06, "asymmetry": 0.8, "isotope": "137Ba", "quadrupole_coupling_size_MHz": 34.6, "highest_NQR_line_MHz": 19.1}, "V": {"Vzz_1e21_V_per_m2": -6.59, "asymmetry": 0.25, "isotope": "51V", "quadrupole_coupling_size_MHz": 8.29, "highest_NQR_line_MHz": 1.76}, "As": {"Vzz_1e21_V_per_m2": -7.4, "asymmetry": 0.76, "Vzz_axis": "at 14° to its shortest bond (to O)", "isotope": "75As", "quadrupole_coupling_size_MHz": 55.6, "highest_NQR_line_MHz": 30.4}, "O1": {"Vzz_1e21_V_per_m2": 2.46, "asymmetry": 0.14, "isotope": "17O", "quadrupole_coupling_size_MHz": 1.52, "highest_NQR_line_MHz": 0.455}, "O2": {"Vzz_1e21_V_per_m2": 13.4, "asymmetry": 0.1, "isotope": "17O", "quadrupole_coupling_size_MHz": 8.32, "highest_NQR_line_MHz": 2.49}, "O3": {"Vzz_1e21_V_per_m2": 12.1, "asymmetry": 0.4, "isotope": "17O", "quadrupole_coupling_size_MHz": 7.52, "highest_NQR_line_MHz": 2.19}, "O4": {"Vzz_1e21_V_per_m2": 2.31, "asymmetry": 0.78, "isotope": "17O", "quadrupole_coupling_size_MHz": 1.43, "highest_NQR_line_MHz": 0.392}, "O5": {"Vzz_1e21_V_per_m2": 12.4, "asymmetry": 0.37, "isotope": "17O", "quadrupole_coupling_size_MHz": 7.67, "highest_NQR_line_MHz": 2.24}, "O6": {"Vzz_1e21_V_per_m2": 11.7, "asymmetry": 0.42, "isotope": "17O", "quadrupole_coupling_size_MHz": 7.24, "highest_NQR_line_MHz": 2.1}}}, "structure": {"cell": {"a": 5.743, "b": 10.223, "c": 8.913, "beta": 90.78}, "sites": [["Ba", "4e", 0.1443, 0.1947, 0.0869], ["V", "4e", 0.3465, 0.5908, 0.0862], ["As", "4e", 0.3461, 0.6148, 0.7198], ["O", "4e", 0.1037, 0.6381, 0.1602], ["O", "4e", 0.1063, 0.5786, 0.6229], ["O", "4e", 0.2857, 0.6761, 0.8941], ["O", "4e", 0.3092, 0.0621, 0.5225], ["O", "4e", 0.4759, 0.2273, 0.8586], ["O", "4e", 0.4876, 0.0326, 0.2345]], "relaxed_in": "r²SCAN", "starting_structure": "a calculated one from the Materials Project"}, "ground_state": {"method": "r²SCAN", "program": "dft", "energy_above_hull_meV_per_atom": 0, "magnetic_order": "none"}, "notes_on_the_results": {"notes": ["By Löwdin's projections, As's p orbital along the axis of Vzz holds 0.67 electrons, and the two across it 0.67 each on average. These counts move charge from anions to cations, so they compare only between sites with like neighbours, and to about 0.03 electron. In our tests an imbalance of under 0.2 electron followed the gradient poorly.", "Where the asymmetry is near 1, Vzz's sign and axis say little."]}, "run_times": {"this_property": ["r²SCAN single point with electric field gradients (36 atoms, 84 k-points): 20 s on 16 vCPUs (AMD EPYC).", "r²SCAN single point (36 atoms, 84 k-points): 30 s on 16 vCPUs (AMD EPYC).", "Together these used 13 vCPU-minutes."]}}